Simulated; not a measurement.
{"formula": "Th2S3", "space_group": "Pnma", "property": "relaxed structure and ground state", "method": {"name": "AM05", "program": "VASP 6.6.1", "in_general": "The crystal is relaxed with density functional theory in VASP, a plane-wave PAW code, using AM05, a GGA functional, with spin. DFT starts from a learned potential's guess (PET-MAD or PET-OMat) where that lies near the starting structure, and from the starting structure too where the guess goes far. A few collinear magnetic orders are tried wherever a moment survives, and the relaxation keeps the starting symmetry unless such an order lowers it. All this is at 0 K, for perfectly ordered crystals, without zero-point energy, spin–orbit coupling, a Hubbard U or long-range dispersion forces. VASP gives the energies, forces and stresses, and our own optimiser moves the atoms and the cell, with the stress corrected for the finite cutoff."}, "notes": ["Thorium has no stable isotope, so this crystal is radioactive."], "structure": {"cell": {"a": 10.779, "b": 3.896, "c": 10.677}, "sites": [["Th", "4c", 0.0143, 0.25, 0.1844], ["Th", "4c", 0.1957, 0.25, 0.5123], ["S", "4c", 0.1252, 0.25, 0.944], ["S", "4c", 0.2758, 0.25, 0.2064], ["S", "4c", 0.4482, 0.25, 0.8767]], "relaxed_in": "AM05", "starting_structure": "a calculated one from the Materials Project", "before_relaxation": {"space_group": "Pnma", "cell": {"a": 10.877, "b": 3.933, "c": 10.972}, "sites": [["Th", "4c", 0.0184, 0.25, 0.1841], ["Th", "4c", 0.1953, 0.25, 0.5145], ["S", "4c", 0.1241, 0.25, 0.9446], ["S", "4c", 0.2811, 0.25, 0.2023], ["S", "4c", 0.4469, 0.25, 0.8764]]}}, "values": {"volume_Å3_per_atom": 22.42, "density_g_per_cm3": 8.3, "band_gap_eV": 0.0, "magnetic_order": "none"}, "notes_on_the_results": {"notes": ["Relaxed Th₂S₃: space group Pnma, 20 atoms in the primitive cell, 22.42 Å³ per atom, 8.30 g/cm³", "Neighbours: Th1 has 7 S (3 at 2.82, 2 at 2.83 and 2 at 2.86 Å) and 6 Th at 3.90 to 4.12 Å. Th2 has 8 S (7 at 2.84 to 2.92 and 1 at 3.38 Å). S1 has 5 Th (2 at 2.82, 1 at 2.83 and 2 at 2.84 Å). S2 has 5 Th (4 at 2.82 to 2.86 and 1 at 3.38 Å). S3 has 5 Th (2 at 2.86, 2 at 2.88 and 1 at 2.92 Å).", "Elemental S couldn't be calculated in AM05, so there is no formation energy.", "Magnetism: no moments. No lower state came from starting with parallel spins.", "Band gap (AM05): none, so it is a metal. The density of states at the Fermi level, averaged over about 0.1 eV, is 0.63 per eV per atom."]}, "run_times": {"this_calculation": ["VASP, AM05 single point, 4 runs (20 atoms): from 1.8 min (12 k-points, spin-polarised, light settings) to 3.4 min (108 k-points) on 32 vCPUs, summing to 11 min.", "The learned potential PET-OMat, finite-difference Hessian to precondition DFT's relaxation, 2 runs (20 atoms): 9 to 10 s each on 4 vCPUs (Intel Xeon).", "VASP, AM05 relaxation, 2 runs (20 atoms): 4.7 min (40 k-points, 4 steps) and 10 min (108 k-points, 3 steps) on 32 vCPUs.", "VASP, AM05 single point with band energies (20 atoms, 108 k-points, bands at 87 k-points): 6.5 min on 32 vCPUs (AMD EPYC).", "Together these used 17 vCPU-hours."]}}